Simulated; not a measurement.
{"formula": "SrMg2I6", "space_group": "C2/m", "property": "one free layer's structure and bands, and the energy to peel it off the crystal", "method": {"name": "r²SCAN+rVV10, with HSE06 for the gap that is marked so", "program": "dft", "known_error": "In our tests its exfoliation energies lay within the wide scatter of measurements for three crystals and 35% under the one measurement for a fourth, the gaps of 11 monolayers were on average a fifth narrower than tunnelling spectra give on a substrate (which itself narrows them), and the ionisation energies of three dichalcogenides were within 0.15 eV of the usual values on a substrate, so that with the narrow gaps their affinities came out 0.4 to 0.6 eV too large, while wide-gap BN's ionisation energy was 1.5 eV too small. Those tests were all without HSE06."}, "notes": ["The layer's other figures leave out spin–orbit coupling.", "The shortest contact between the crystal's layers is I–I.", "The layer was relaxed with about 14 Å of vacuum between its images, keeping its symmetry, and wasn't tested for distortions or unstable vibrations. Its cell is converged to about 0.3% by its stress, with any steps made between relaxations in fixed cells.", "The space group and the ground state are the bulk crystal's, as are the sizes of the errors in the later notes, though their warnings about the method hold for the layer too.", "The remaining notes are on the crystal's structure and ground state.", "The gap of a halide in r²SCAN+rVV10 is typically 25 to 35% too narrow, by our tests.", "With spin–orbit coupling a gap in r²SCAN+rVV10 is usually too narrow, so it needn't be nearer the real one than the gap without."], "caution": "Some of these results are doubtful; see the notes after them.", "values": {"exfoliation_energy_meV_per_Å2": 10.3, "exfoliation_energy_meV_per_atom": 57, "exfoliation_energy_from_a_better_stacking_meV_per_Å2": 10.9, "layer_band_gap_eV": 4.18, "layer_gap_is_direct": true, "layer_valence_top_at": "Γ", "layer_conduction_bottom_at": "Γ", "layer_band_gap_hse06_eV": 4.62, "layer_band_gap_with_spin_orbit_eV": 3.89, "layer_ionisation_energy_eV": 6.82, "layer_electron_affinity_eV": 2.64, "layer_magnetic_order": "none", "layer_thickness_between_outermost_nuclei_Å": 3.63, "layer_strain_when_freed_percent": {"least": -0.2, "greatest": 0.1}, "layer_spacing_in_the_crystal_Å": 6.99, "shortest_contact_between_layers_Å": 4.07}, "structure": {"free_layer": {"layer_group_in_its_standard_setting": "c2/m11", "cell": {"a": 4.31, "b": 11.621, "gamma": 100.69}, "columns": ["element", "x", "y", "height_Å"], "atoms": [["Sr", 0.0, 0.0, 0.0], ["Mg", 0.6711, 0.3422, -0.005], ["Mg", 0.3289, 0.6577, 0.005], ["I", 0.5693, 0.1387, -1.816], ["I", 0.8783, 0.7565, -1.701], ["I", 0.2235, 0.447, -1.633], ["I", 0.7765, 0.553, 1.633], ["I", 0.1217, 0.2435, 1.701], ["I", 0.4307, 0.8613, 1.816]], "relaxed_in": "r²SCAN+rVV10"}, "bulk_crystal": {"cell": {"a": 18.396, "b": 4.317, "c": 8.849, "beta": 101.6}, "sites": [["Sr", "2a", 0, 0, 0], ["Mg", "4i", 0.3294, 0, 0.6575], ["I", "4i", 0.1794, 0, 0.1167], ["I", "4i", 0.168, 0, 0.5711], ["I", "4i", 0.4924, 0, 0.7264]], "relaxed_in": "r²SCAN+rVV10", "starting_structure": "a calculated one from the Alexandria database"}}, "ground_state": {"method": "r²SCAN+rVV10", "program": "dft", "energy_above_hull_meV_per_atom": 31, "magnetic_order": "none"}, "notes_on_the_results": {"notes": ["By an estimate from runs of rigid layers, the crystal would gain 0.5 meV/Å² by sliding its layers to another stacking.", "Where the edges lie is less sure than the gap, since other valleys may come close.", "In HSE06, by the DFT code, at the same positions and without spin–orbit coupling, the layer's gap is 4.62 eV, direct or nearly so. The crystal's gap in HSE06 is 4.32 eV.", "In the DFT code's r²SCAN+rVV10, the layer's gap is 3.89 eV with spin–orbit coupling and 4.18 eV without."]}, "run_times": {"this_property": ["r²SCAN+rVV10 single point, 12 runs (9 atoms): from 18 s (48 k-points) to 24 s (12 k-points, cell with vacuum) on 4 vCPUs (Intel Xeon), summing to 4.1 min.", "r²SCAN+rVV10 relaxation in a fixed cell, 4 runs (9 atoms, 12 k-points, cell with vacuum): from 8 s (2 steps) to 15 s (4 steps) on 16 vCPUs, summing to 43 s.", "r²SCAN+rVV10 single point with band energies, 2 runs (9 atoms, 12 k-points, bands at 36 k-points, cell with vacuum): 15 to 25 s each on 16 vCPUs (Intel Xeon).", "r²SCAN+rVV10 single point with band energies, 2 runs (9 atoms, 12 k-points, bands at 14 k-points, cell with vacuum): 34 to 36 s each on 4 vCPUs (Intel Xeon).", "HSE06 single point with band energies (9 atoms, 10 k-points, bands at 4 k-points, cell with vacuum): 28 s on 32 vCPUs (Intel Xeon).", "HSE06 single point with band energies (9 atoms, 25 k-points, bands at 2 k-points): 12 s on 16 vCPUs (AMD EPYC).", "r²SCAN+rVV10+SOC single point with band energies, 2 runs (9 atoms, 10 k-points, cell with vacuum): 23 s (with a search for the band edges over many further k-points) and 25 s (bands at 8 k-points) on 16 vCPUs (Intel Xeon).", "Together these used 74 vCPU-minutes."]}}